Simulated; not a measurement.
{"series": "Se in place of Si at the dislocations of Si", "what_changes": "the dislocation", "about": "These values are gathered from the members' own records, and the series may have further members that aren't given here. A pair of members is compared in the methods that have both. The methods disagree on it if two put it in opposite orders, each by more than any stated margin, and it's otherwise too close to tell if one is within that margin. Signs are counted likewise. A percentage is null where the mean size is within the margin. Agreement between methods doesn't show that they're right.", "quantities": [{"quantity": "the binding energy at the best place found, with the Fermi level at mid-gap unless a note says otherwise, in eV (positive for attraction)", "methods_and_checks": ["Plane-wave PAW DFT, on periodic arrays of dislocations 1 to 4 nm apart. r²SCAN relaxed the structures, and the other methods are single points. This kind of calculation missed its small check against measurements. In Si, r²SCAN binds neutral O 44% and neutral B 90% more strongly than measured, and neutral Au 53% more weakly, though measurements average over sites. A weaker check of sites, mostly against images of nitride alloys, passed with 9 of 10: in eight cases in GaN, AlN and diamond (four from one experiment) r²SCAN puts the solute on the observed side of the core, as its size alone would, and in GaN it picks the dislocation that gathers more Al, but not the one that gathers more Mg. Binding energies in other hosts, and the charge levels, are unchecked."], "members": [{"member": "30° Shockley partial", "note": "Its charge is 0 at the core and +1 in the perfect crystal.", "r²SCAN": 0.76, "HSE06": 0.74, "dielectric-dependent r²SCAN hybrid": 0.78}, {"member": "90° Shockley partial (double period)", "note": "Its charge is 0 at the core and +1 in the perfect crystal.", "r²SCAN": 0.85, "HSE06": 0.85}, {"member": "90° Shockley partial (single period)", "note": "Its charge is 0 at the core and +1 in the perfect crystal. Its record lists doubts.", "r²SCAN": 1.26, "HSE06": 1.24, "dielectric-dependent r²SCAN hybrid": 1.28}, {"member": "Frank partial of interstitial type", "note": "Its charge is 0 at the core and +1 in the perfect crystal.", "r²SCAN": 1.32, "HSE06": 1.35, "dielectric-dependent r²SCAN hybrid": 1.37}, {"member": "Frank partial of vacancy type", "note": "Its charge is 0 at the core and +1 in the perfect crystal.", "r²SCAN": 1.62, "HSE06": 1.63, "dielectric-dependent r²SCAN hybrid": 1.66}, {"member": "perfect 60° dislocation (glide set)", "note": "Its charge is 0 at the core and +1 in the perfect crystal. In r²SCAN the clean cell would itself take up charge at that Fermi level, so the neutral line isn't the true reference there.", "r²SCAN": 1.32, "HSE06": 1.29, "dielectric-dependent r²SCAN hybrid": 1.36}, {"member": "Lomer edge dislocation", "note": "Its charge is +1 at the core and +1 in the perfect crystal. Its record lists other doubts.", "HSE06": 0.9}, {"member": "perfect screw dislocation (glide set)", "note": "Its charge is +1 at the core and +1 in the perfect crystal. Its record lists doubts.", "r²SCAN": 0.99, "HSE06": 1.04, "dielectric-dependent r²SCAN hybrid": 1.08}]}]}